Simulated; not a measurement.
{"formula": "MgAlCrO4", "space_group": "Imma", "property": "surface energy and band edges", "of": {"face": "(0 1 3)", "terminations": ["half a plane of O, with O at 0.16 Å beneath it as cut", "half a plane of O, with Cr at 0.47 Å beneath it as cut"]}, "method": {"name": "r²SCAN+U (U = 1 eV on Cr) on a slab", "program": "dft"}, "notes": ["The cut leaves half of one plane on each side, and a face that ends in a whole plane can have very different values.", "The cut breaks 9.0 Cr–O (1.99 to 2.00 Å), 5.4 Al–O (1.91 Å) and 5.4 Mg–O (1.95 to 1.97 Å) bonds per nm², for the two new faces together.", "The slab's two sides differ, so its energy and stress are their means, and any pair of numbers is in the order of the terminations.", "With a U, the d or f electrons at a face may have several states, and no other was sought.", "The slab is bare and stoichiometric. A learned potential (PET-OMat) chose its cut.", "The remaining notes are on the crystal's structure and ground state.", "In our tests on oxides, the gap in r²SCAN with a U missed measured ones by 0.5 eV on average, and was about as often too wide as too narrow.", "r²SCAN+U can choose the wrong magnetic order, or give one to a crystal that really has none."], "caution": "Some of these results are doubtful; see the notes after them.", "values": {"mean_surface_energy_J_per_m2": null, "ionisation_energy_eV": null, "electron_affinity_eV": null}, "structure": {"cell": {"a": 5.765, "b": 5.825, "c": 8.265}, "sites": [["Mg", "4e", 0, 0.25, 0.6254], ["Al", "4c", 0.25, 0.25, 0.25], ["Cr", "4a", 0, 0, 0], ["O", "8h", 0, 0.0296, 0.2412], ["O", "8i", 0.2331, 0.25, 0.0198]], "relaxed_in": "r²SCAN+U (U = 1 eV on Cr)", "starting_structure": "a calculated one, made by putting other elements into a structure from the Materials Project or the Crystallography Open Database and relaxing it with the learned potential PET-OMat", "slab": {"atoms": 224, "thickness_A": 19.9, "surface_cell": {"a": 5.76, "b": 19.33, "gamma": 90.0}}}, "ground_state": {"method": "r²SCAN+U", "program": "dft", "energy_above_hull_meV_per_atom": 2, "magnetic_order": "antiferromagnetic"}, "notes_on_the_results": {"notes": ["As cut, the slab has an electric field inside, from a polar cut or from charge that passes between its sides, and it wasn't relaxed. Another termination of this face needn't have one. Such a field tilts a slab's levels, and makes its energy depend on its thickness. So its figures are unreliable, and none is given as a value."], "on_the_method": {"known_error": "None applies, since it gives no value."}}, "run_times": {"this_property": ["The learned potential PET-OMat, first guess at the structure, which DFT may not use (28 atoms): 7 s on 4 vCPUs (Intel Xeon).", "The learned potential PET-OMat, screening and relaxations of candidate slabs, 6 runs: from 13 s (at most 96 atoms) to 5.8 min (at most 200 atoms, 6 faces) on 16 vCPUs, summing to 17 min.", "r²SCAN+U relaxation in a fixed cell, 6 runs (spin-polarised, cell with vacuum): from 56 s (84 atoms, 4 k-points, 5 steps) to 34 min (224 atoms, 8 k-points, 8 steps) on 16 vCPUs, summing to 44 min.", "r²SCAN+U single point, 3 runs (spin-polarised): from 25 s (28 atoms, 54 k-points) to 2.6 min (84 atoms, 9 k-points, cell with vacuum) on 4 vCPUs (Intel Xeon), summing to 3.5 min.", "r²SCAN+U single point, 21 runs (spin-polarised): from 9 s (28 atoms, 60 k-points) to 21 min (84 atoms, 100 k-points, cell with vacuum) on 16 vCPUs, summing to 90 min.", "r²SCAN+U single point (224 atoms, 30 k-points, spin-polarised, cell with vacuum): 19 min on 32 vCPUs (Intel Xeon).", "r²SCAN+U single point with band energies, 3 runs (spin-polarised, cell with vacuum): from 3.2 min (140 atoms, 9 k-points, bands at 16 k-points) to 64 min (224 atoms, 10 k-points, bands at 13 k-points) on 16 vCPUs, summing to 73 min.", "r²SCAN+U single point with band energies (28 atoms, 24 k-points, bands at 1 k-point, spin-polarised): 20 s on 4 vCPUs (Intel Xeon).", "HSE06 single point with band energies (28 atoms, 24 k-points, bands at 2 k-points, spin-polarised): 82 s on 16 vCPUs (Intel Xeon).", "HSE06 single point, 3 runs (spin-polarised, cell with vacuum): from 2.8 min (56 atoms, 9 k-points) to 11 min (140 atoms, 3 k-points) on 16 vCPUs, summing to 21 min.", "Together these used 76 vCPU-hours.", "These runs were for 7 cuts of its faces together."]}}